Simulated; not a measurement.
{"formula": "Hf2TlC", "space_group": "P6_3/mmc", "property": "surface energy and work function", "of": {"face": "(1 0 -1 0)", "termination": "Tl (out of Hf2Tl), with 2 Hf (out of Hf2Tl) at 0.96 Å and 2 C at 1.93 Å beneath it as cut"}, "method": {"name": "r²SCAN on a slab", "program": "dft", "known_error": "In our r²SCAN tests, work functions were 0.2 eV too low on average and up to 0.7 (37 faces of 16 crystals), and five elements' mean surface energies within 21% of measurement; compounds' are untested."}, "notes": ["The surface stress is rough: in our test on one face of a metal, it went from 0.8 to 1.9 N/m with the mesh and the thickness.", "The cut isn't flat, but goes round some atoms.", "The cut breaks 24.4 Hf–Hf (3.09 to 3.33 Å), 8.1 Hf–C (2.27 Å), 8.1 Hf–Tl (3.14 Å) and 8.1 Tl–Tl (3.33 Å) bonds per nm², for the two new faces together.", "The slab is bare and stoichiometric. A learned potential (PET-OMat) chose its cut and starting positions, from which r²SCAN relaxed it. A reconstruction may have been missed, and no other thickness was tried.", "The values leave out spin–orbit coupling."], "structure": {"cell": {"a": 3.334, "c": 14.75}, "sites": [["Hf", "4f", "1/3", "2/3", 0.5818], ["Tl", "2c", "1/3", "2/3", 0.25], ["C", "2a", 0, 0, 0]], "relaxed_in": "r²SCAN", "starting_structure": "a calculated one from the Materials Project", "slab": {"atoms": 32, "thickness_A": 11.6, "surface_cell": {"a": 3.33, "b": 14.75, "gamma": 90.0}}}, "values": {"surface_energy_J_per_m2": 1.84, "work_function_eV": 3.81, "tensile_surface_stress_averaged_over_directions_N_per_m": 1.7, "outer_atoms_move_out_from_slab_middle_A": {"Tl": -0.02}}, "ground_state": {"method": "r²SCAN", "program": "dft", "energy_above_hull_meV_per_atom": 0, "magnetic_order": "none"}, "run_times": {"this_property": ["The learned potential PET-OMat, first guess at the structure, which DFT may not use (8 atoms): 7 s on 4 vCPUs (Intel Xeon).", "The learned potential PET-OMat, screening and relaxations of candidate slabs, 3 runs (at most 112 atoms): from 39 s (1 face) to 2.8 min (13 faces) on 16 vCPUs (Intel Xeon), summing to 4.1 min.", "r²SCAN relaxation in a fixed cell, 2 runs (cell with vacuum): 21 s (8 atoms, 121 k-points, 4 steps) and 3.0 min (32 atoms, 33 k-points, 7 steps) on 4 vCPUs (Intel Xeon 6975P-C).", "r²SCAN relaxation in a fixed cell (32 atoms, 33 k-points, cell with vacuum, 6 steps): 9 s on one H100 GPU.", "r²SCAN single point, 5 runs: from 25 s (8 atoms, 1,445 k-points) to 2.7 min (32 atoms, 68 k-points, cell with vacuum) on 4 vCPUs, summing to 7.1 min.", "r²SCAN single point (32 atoms, 68 k-points, cell with vacuum): 97 s on 16 vCPUs (AMD EPYC).", "Together these used 2.2 vCPU-hours and 9 s of an H100.", "These runs were for 3 cuts of its faces together."]}}